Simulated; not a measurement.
{"defect": "a dangling bond on N, backed by two Ga and one Al", "passivant": "O in place of the N", "place": "1.3 Å into the Al₀.₂₅Ga₀.₇₅N from interface 2, the N face, (000-1), of Al₀.₂₅Ga₀.₇₅N under Al₂O₃", "stack": "Al₂O₃ on Al₀.₂₅Ga₀.₇₅N(0001)", "series": ["one dangling bond's passivants (at H167, a dangling bond on N, backed by two Ga and one Al) in a stack of Al₂O₃ on Al₀.₂₅Ga₀.₇₅N(0001), by the passivant", "O in place of the N on the dangling bonds in a stack of Al₂O₃ on Al₀.₂₅Ga₀.₇₅N(0001)", "O in place of the X (X is the site's own atom), at the dangling bond that H167 leaves in a stack of Al₂O₃ on Al₀.₂₅Ga₀.₇₅N(0001), and in stacks of the same bonding, by the channel's share of Al"], "model": "The clean cell has 285 atoms and is 11.5 × 11.5 Å in the plane. It repeats 13 Å of Al₀.₂₅Ga₀.₇₅N and 11 Å of amorphous Al₂O₃, with no vacuum. The cell is a periodic stack of 13 Å of Al₀.₂₅Ga₀.₇₅N(0001), at GaN's r²SCAN lattice in the plane, and 11 Å of amorphous Al₂O₃, of about 3.2 g/cm³. The alloy's Al atoms lie at random, while its band edges are those of an ordered crystal. The channel's two faces have 12 N–Al, 10 Ga–O, 4 Al–O, 3 N–H and 1 Ga–H bonds. The film has just enough oxygen to close every shell. The learned potentials NEP89 and PET-MAD melted the film and cooled it over about 110 ps, with restraints that kept the faces' chosen bonds, the layers and a small dipole, and hindered its crystallising. It was chosen from several such quenches for a clean gap and a weak field in the channel, in r²SCAN, as Al₂O₃ on GaN(0001), whose elements were then changed. r²SCAN made and undid 24 defects in it, to let it settle, and relaxed its atoms and its period. A real interface has many local structures, and this is only one model. The disorder of so small a cell leaves a built-in field of about 0.6 V/nm in the film, in HSE06, which shifts its levels with depth. The Al₂O₃ has partly ordered, following the crystal, with its O in five planes, so it is no true glass, though its band edges are taken as the glass's.", "method": "Plane-wave PAW DFT in our DFT code, with waves that fade out about a cutoff of 510 eV and end at 561, the one k-point (¼, ¼, ¼) and 0.01 eV of Gaussian smearing. The meta-GGA r²SCAN and the screened hybrid HSE06 each relaxed all the atoms, at a fixed lattice. The learned potential PET-MAD, which knows no charge, relaxed 11 starts of the bare defect and 16 with the passivant, and proposed their forms. Rough neutral single points, and then the relaxed states' orbitals, suggested which charges could be stable with the Fermi level between about -1.0 and 4.4 eV on HSE06's scale below. No charge past ±4 was tried, nor past ±2 in a cell that differs from the clean one only by an O atom or an added H. r²SCAN relaxed the likeliest forms, and any that were built by rule, with the charge +3, +2, +1, 0 or −1 when bare and +2, +1 or 0 with the passivant. HSE06 relaxed the lowest of them, and further starts. Each charge's lowest state was then solved again with a free spin and a search for lower electronic states. A charge counts only if it stays at the defect, and its periodic images are removed by this study's own solution of Komsa and Pasquarello's model for layered dielectrics. The single points are only of the charges that HSE06 holds. So small a cell can't show a shallow level. A layer's band edges are calculated apart, in the same functional on a k-mesh, and lined up by the potential at its inner atoms. They are the bulk material's, and lack a thin layer's confinement, though a monolayer's are those of the lone sheet. A crystal's have r²SCAN's shift from spin–orbit coupling, which nothing else has, and a glass's lie in the tails of its bands. No energy has vibrations or temperature.", "known_errors": "Against 10 measured activation energies of H₂'s reaction with dangling bonds and of the H's loss, with zero-point terms, HSE06 was 0.35 eV off on average (16% of their size). That missed our marks, but beat predicting no change between like cases. The others' mean misses were: HISS 0.36 eV (17%), r²SCAN 0.39 eV (18%). At the Si and Ge of a channel, its barriers counted from H₂ in the gas were on average 0.33 eV too low (21%), and its energies to free an H atom 0.48 eV too high (18%). Some of the measured barriers count from H₂ dissolved in the oxide, which could move that first error by 0.1 eV (6%) either way. Those are all in Si, SiGe, SiC or SiO₂, and no other material's, passivant's or step's energy was checked. r²SCAN's anharmonic X–H stretches were on average 2.6% from 12 measured ones, some of them on free surfaces. That failed our check, as it did no better between like cases than predicting no change. Against 10 measured levels of dangling bonds at Si and SiC under SiO₂, HSE06 was 0.58 eV off on average (28% of the gap). That failed our check, as it did no better between like cases than predicting no change. On Si its +1/0 levels were on average 0.31 eV too low (28%), and its 0/−1 levels 0.13 eV too high (12%). On SiC those of a C adatom over a second-layer C, which may not be the measured centre, were 2.01 eV too high (62%). On the hollow site, which was tried afterwards, its +1/0 level was 0.43 eV too low (13%), and its 0/−1 level 0.92 eV too high (28%). Against 46 measured levels of main-group defects in bulk crystals, placed in the middle of such stacks' channels, HSE06 gave a value for 43, and was 0.13 eV off on average (7% of the gap). That missed our marks, but beat predicting no change between like cases. Against 24 measured levels of transition metals placed likewise, HSE06 was 0.18 eV off on average (13% of the gap). That passed our check. Against 9 measured levels in insulators, which are less surely assigned, HSE06 gave a value for 7, and was 0.54 eV off on average (8% of the insulator's calculated gap), mostly too low. That missed our marks, but beat predicting no change between like cases. Against 36 measured valence offsets at insulators, HSE06 was 0.73 eV off on average (36% of their size), mostly too low. That missed our marks, but beat predicting no change between like cases. HSE06's isotropic hyperfine couplings were a median of 22% from 9 measured ones. That missed our marks, but beat predicting no change between like cases. This stack's HSE06 barrier for holes from Al₀.₂₅Ga₀.₇₅N into amorphous Al₂O₃, at its (0001) face, is 0.77 eV (77%) under the median of 2 laboratories' measurements. This stack's HSE06 barrier for electrons from Al₀.₂₅Ga₀.₇₅N into amorphous Al₂O₃, at its (0001) face, is 0.64 eV (30%) under one laboratory's measurement. A 4×4 k-mesh moved r²SCAN's formation energies of seven defects by up to 0.03 eV (about 1%) in a stack on Si that is 12 Å wide, and a Si vacancy's by 0.18 eV (about 5%) in one of 11 Å. The search for forms had one round unless the method says two, and it can miss a lower one, above all in a glass. After one round, a harder search put some charge over 0.1 eV lower in r²SCAN in 18 of 70 random defects, by 0.55 eV on average (19% of those formation energies) and up to 1.3. After two, a third round did so in 8 of 50 others, by 0.47 eV on average (23% of those formation energies) and up to 1.0. A state with fewer than two unpaired electrons had our DFT code's light search for lower electronic states, and its standard one lowered none of 180 such states. In 139 defects, VASP's r²SCAN levels on the same structures differed by 0.02 eV on average (0.8% of the first layer's HSE06 gap). In 73 cases drawn at random, a wider search from another seed found a passivated form over 0.1 eV lower in r²SCAN for 21, by up to 3.44 eV (74% of its binding energy). In 69 cases, VASP's r²SCAN binding energy on the same structures differed by 0.03 eV on average (0.5%).", "notes": ["With the passivant: None of the other charges that were tried gave HSE06 a deep level in that range. This cell can't show a shallow level."], "conventions": "Edges, levels and orbitals count from each functional's own valence edge of Al₀.₂₅Ga₀.₇₅N, where that layer comes nearest to the bare defect. A built-in field makes that edge vary with depth, which moves any energy that changes the charge. A binding energy is what it takes to remove the passivant, and a reaction energy is negative where passivation gives energy off. An energy at an edge or at mid-gap has the Fermi level there in Al₀.₂₅Ga₀.₇₅N, and each defect in its lowest held charge. Atoms keep their numbers in the clean stack, added ones follow those, and z runs across the layers. Each near atom is at its periodic image nearest the defect, so a bond may cross the cell's edge. An IAO charge is an atom's charge in our DFT code's intrinsic atomic orbitals.", "band_edges_eV": {"HSE06": {"Al₀.₂₅Ga₀.₇₅N": {"valence": 0.0, "conduction": 3.71}, "amorphous Al₂O₃": {"valence": -1.03, "conduction": 4.41}}, "HISS": {"Al₀.₂₅Ga₀.₇₅N": {"valence": 0.0, "conduction": 4.6}, "amorphous Al₂O₃": {"valence": -1.26, "conduction": 5.24}}, "TASK": {"Al₀.₂₅Ga₀.₇₅N": {"valence": 0.0, "conduction": 3.67}, "amorphous Al₂O₃": {"valence": -0.84, "conduction": 5.27}}, "r²SCAN": {"Al₀.₂₅Ga₀.₇₅N": {"valence": 0.0, "conduction": 2.89}, "amorphous Al₂O₃": {"valence": -0.76, "conduction": 3.61}}, "G₀W₀ from HSE06, in the bulk crystal, on HSE06's scale, with no like correction to the defect's levels": {"known_error": "G₀W₀'s edges aren't shown to be better than the hybrids'. It has no vertex terms or vibrations, its gap of Si is 1.41 eV, or 26% over the 1.12 measured at room temperature, and a start from r²SCAN made seven crystals' gaps 6 to 15% narrower.", "Al₀.₂₅Ga₀.₇₅N": {"valence": -0.83, "conduction": 3.65}}}, "reaction_energy_at_mid-gap_eV": {"exchanging atoms with O₂ molecules and N₂ molecules": {"HSE06": -4.3, "HISS": -4.38, "r²SCAN": -4.12}}, "effect on the gap of Al₀.₂₅Ga₀.₇₅N": {"bare, it has a deep level in the gap; with the passivant, it is neutral across the gap": ["HSE06", "HISS", "r²SCAN"]}, "lowest_held_charges_as_the_Fermi_level_rises_through_that_gap": {"bare": {"HSE06": ["0", "−1"], "HISS": ["0", "−1"], "TASK": ["0", "−1"], "r²SCAN": ["0", "−1"]}, "passivated": {"HSE06": ["0"], "HISS": ["0"], "r²SCAN": ["0"]}}, "charge_transition_levels_eV": {"bare": {"0/−1": {"HSE06": 1.56, "HISS": 2.01, "TASK": 1.0, "r²SCAN": 1.04}}, "passivated": "No deep level was found."}, "agreement_of_the_functionals": {"all_give_the_reaction_with_the_elements_one_sign": true, "all_give_one_effect_on_the_gap": true}, "bare_at_mid-gap_in_HSE06": [{"charge": "−1", "net_spin_moment_mu_B": 0, "atoms": [{"atom": "N4", "bonds_angstrom": {"Al22": 1.809, "Ga19": 1.861, "Ga18": 1.866}, "bond_angles_degrees": [112.0, 115.6, 116.0], "iao_charge": -0.99, "iao_charge_in_the_clean_stack": -0.87}], "largest_move_of_a_host_atom_angstrom": {"within 5 Å": 0.1, "beyond": 0.06}, "localised_orbitals": [{"eV": 1.07, "spin": "both", "filling": 1.0, "share_on_the_near_atoms": 0.91, "largest_shares": {"N4": 0.63}}], "included_correction_for_periodic_images_eV": 0.11}], "passivated_in_HSE06": [{"charge": "0", "net_spin_moment_mu_B": 0, "atoms": [{"atom": "O286", "bonds_angstrom": {"Al22": 1.815, "Ga19": 1.928, "Ga18": 1.94}, "bond_angles_degrees": [112.7, 116.9, 117.4], "iao_charge": -0.79}], "new_bonds_angstrom": {"Ga18–O286": 1.94, "Ga19–O286": 1.93, "Al22–O286": 1.82}, "largest_move_of_a_host_atom_angstrom": {"within 5 Å": 0.04, "beyond": 0.01}, "included_correction_for_periodic_images_eV": 0.0, "near_atoms_angstrom": {"O286": [0.0, 0.0, 0.0], "Al22": [1.7, 0.48, 0.41], "Ga19": [-1.39, 1.27, 0.41], "Ga18": [-0.52, -1.83, 0.37], "N37": [1.66, 0.48, 2.3], "Al49": [-0.06, -0.04, 2.92], "N33": [-0.51, -1.79, 2.32], "N34": [-1.36, 1.23, 2.35], "N8": [2.94, -0.79, -0.24], "N9": [2.19, 2.23, -0.19], "N5": [-0.93, 2.99, -0.38], "N3": [0.78, -3.07, -0.33], "N13": [-2.26, -2.27, -0.33], "N14": [-3.17, 0.75, -0.12], "O264": [-2.09, -0.35, -2.51], "O242": [0.64, 1.97, -2.63], "O245": [1.64, -1.6, -2.8]}}], "charges_tried_and_not_held_with_the_passivant": {"HSE06": {"+2": "the charge or a change of bonds went elsewhere in the stack", "+1": "an electron lay in the stack's own empty states, wholly or in part"}, "r²SCAN": {"+2": "a hole lay in the stack's own filled states, wholly or in part", "+1": "an electron lay in the stack's own empty states, wholly or in part"}}, "run_times": ["r²SCAN relaxation in our DFT code, 12 runs (284 to 285 atoms): 55 to 1,924 s each on 16 vCPUs (AMD EPYC, Intel Xeon).", "search of the defect's forms with the learned potential PET-MAD, 2 runs (284 atoms): 240 to 265 s each on 16 vCPUs (AMD EPYC, Intel Xeon).", "r²SCAN single point with a search for lower states in our DFT code, 6 runs (284 to 285 atoms): 111 to 973 s each on 16 vCPUs (AMD EPYC, Intel Xeon, Intel Xeon 6975P-C).", "r²SCAN rough single points on the proposed forms in our DFT code, 3 runs (284 atoms): 30 to 187 s each on 16 vCPUs (AMD EPYC 9755, Intel Xeon).", "HSE06 relaxation in our DFT code, 3 runs (284 to 285 atoms): 282 to 1,120 s each on 16 vCPUs (AMD EPYC, Intel Xeon).", "HSE06 single point with a search for lower states in our DFT code, 4 runs (284 to 285 atoms): 36 to 62 s each on one H200.", "HSE06 relaxation in our DFT code, 3 runs (284 atoms): 18 to 26 s each on one H200.", "HISS single point with a search for lower states in our DFT code, 3 runs (284 to 285 atoms): 54 to 78 s each on one H200.", "TASK single point with a search for lower states in our DFT code, 3 runs (284 to 285 atoms): 141 to 367 s each on 16 vCPUs (AMD EPYC, Intel Xeon).", "HSE06 relaxation in our DFT code (284 atoms): 1,188 s on 32 vCPUs (Intel Xeon).", "HSE06 single point with a search for lower states in our DFT code (284 atoms): 2,095 s on 32 vCPUs (Intel Xeon).", "HISS single point with a search for lower states in our DFT code (284 atoms): 52 s on one H100."]}